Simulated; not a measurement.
{"formula": "Fe2VSn", "space_group": "Fm-3m", "property": "relaxed structure and ground state", "method": {"name": "BEEF-vdW", "program": "VASP 6.6.1", "in_general": "The crystal is relaxed with density functional theory in VASP, a plane-wave PAW code, using BEEF-vdW, a nonlocal van der Waals functional that was trained on molecules, solids and surfaces, with spin. DFT starts from a learned potential's guess (PET-MAD or PET-OMat) where that lies near the starting structure, and from the starting structure too where the guess goes far. A few collinear magnetic orders are tried wherever a moment survives, and the relaxation keeps the starting symmetry unless such an order lowers it. All this is at 0 K, for perfectly ordered crystals, without zero-point energy, spin–orbit coupling or a Hubbard U. VASP gives the energies, forces and stresses, and our own optimiser moves the atoms and the cell, with the stress corrected for the finite cutoff."}, "structure": {"cell": {"a": 6.053}, "sites": [["Fe", "8c", 0.25, 0.25, 0.25], ["V", "4a", 0, 0, 0], ["Sn", "4b", 0.5, 0.5, 0.5]], "relaxed_in": "BEEF-vdW", "starting_structure": "a measured one from the Crystallography Open Database", "before_relaxation": {"space_group": "Fm-3m", "cell": {"a": 5.959}, "sites": [["Fe", "8c", 0.25, 0.25, 0.25], ["V", "4a", 0, 0, 0], ["Sn", "4b", 0.5, 0.5, 0.5]]}}, "values": {"volume_Å3_per_atom": 13.86, "density_g_per_cm3": 8.43, "formation_energy_eV_per_atom": 0.0, "band_gap_eV": 0.0, "magnetic_order": "antiferromagnetic", "net_spin_moment_μB_per_formula_unit": 0.0, "largest_atomic_spin_moment_μB": 1.71}, "measured": ["Measured at an unlisted temperature: a = 5.959 Å (Buschow et al., Journal of Magnetism and Magnetic Materials 38, 1, 1983; COD 1523356). The relaxed volume is 4.8% larger."], "notes_on_the_results": {"notes": ["Relaxed Fe₂VSn: space group Fm-3m, 4 atoms in the primitive cell, 13.86 Å³ per atom, 8.43 g/cm³", "Neighbours: Fe has 4 V at 2.62 Å, 4 Sn at 2.62 Å and 6 Fe at 3.03 Å. V has 8 Fe at 2.62 Å and 6 Sn at 3.03 Å. Sn has 8 Fe at 2.62 Å and 6 V at 3.03 Å.", "Formation energy: 0.000 eV per atom, from ferromagnetic bcc Fe (space group Im-3m), bcc V (space group Im-3m) and grey Sn (space group Fd-3m).", "Magnetism: antiferromagnetic, with no net moment. Spins are opposed in 1/3 of the Fe–Fe pairs at 3.03 Å and in 2/3 at 4.28 Å. The spins form alternating (100) layers, 3.0 Å apart. The moments within atomic spheres, whose radii are about 0.4 of each atom's shortest bond and so grow with it, are Fe ±1.71 μB.", "This is the lowest state found from 14 collinear starts. On the structure relaxed from parallel spins, rougher runs with fewer k-points give the states these energies in meV per Fe, by the share of pairs that are opposed: this order (1/3 of Fe–Fe at 3.04 Å), −91; half of Fe–Fe at 3.04 Å, −52; Fe opposed to V (all of Fe–V at 2.63 Å and none of Fe–Fe at 3.04 Å) (0.9 μB on V), 0. With each relaxed and with the full k-points, this state lies 101 meV per Fe below the state that parallel spins led to. Some spins of a parallel start turned over by themselves, so there is no relaxed parallel state to compare with. The list leaves out further states, from +4.0 up.", "This order strains the crystal by up to 2.6%, which is averaged out in the structure above.", "Band gap (BEEF-vdW): none, so it is a metal. The density of states at the Fermi level, averaged over about 0.1 eV, is 0.52 per eV per atom."]}, "run_times": {"this_calculation": ["VASP, BEEF-vdW single point, 19 runs: from 28 s (4 atoms, 8×8×8 k-mesh, spin-polarised, light settings) to 5.4 min (4 atoms, 432 k-points, spin-polarised, light settings) on 16 vCPUs, summing to 35 min.", "The learned potential PET-OMat, finite-difference Hessian to precondition DFT's relaxation, 4 runs: from 6 s (8 atoms) to 9 s (4 atoms) on 4 vCPUs (Intel Xeon), summing to 30 s.", "VASP, BEEF-vdW relaxation, 4 runs (spin-polarised): from 3.7 min (4 atoms, 7×7×7 k-mesh, 3 steps) to 19 min (8 atoms, 245 k-points, 5 steps) on 16 vCPUs, summing to 41 min.", "VASP, BEEF-vdW single point with band energies (8 atoms, 392 k-points, bands at 123 k-points, spin-polarised): 5.8 min on 16 vCPUs (AMD EPYC).", "Together these used 22 vCPU-hours."]}}